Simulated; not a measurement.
{"formula": "YHf2NiCu2Al3", "space_group": "Amm2", "property": "electric field gradients and quadrupole couplings", "method": {"name": "r²SCAN", "program": "our DFT code", "known_error": "In our tests on 74 crystals, 83 quadrupole couplings of various elements lay typically 10% from the measured ones, and within 25% four times in five, though small ones can be far off."}, "notes": ["The gradients are for atoms at rest. Vzz is the tensor's principal value of largest size. A coupling is the size of eQVzz/h, for the isotope's tabulated quadrupole moment Q (Stone, IAEA, INDC(NDS)-0833, 2021). A site's number counts its element's sites in the structure's order.", "Spin–orbit coupling is left out, which can move the gradients at and beside Hf. In our tests it moved some heavy elements' by next to nothing, and Bi's in Bi₂Se₃ by over half.", "The gradient at Ni is less sure than the known error says. In our repeats of gradients over 0.3 × 10²¹ V/m² that passed our other checks, our DFT code's and VASP's sizes differed by over a quarter at 17 of 48 sites of Ni and 12 of 44 of Ir, against 4% of all others."], "caution": "Some of these results are doubtful; see the notes after them.", "values": {"sites": {"Y": {"Vzz_1e21_V_per_m2": -4.8, "asymmetry": 0.86}, "Hf": {"Vzz_1e21_V_per_m2": -14.3, "asymmetry": 0.27, "isotope": "177Hf", "quadrupole_coupling_size_MHz": 1162, "highest_NQR_line_MHz": 247}, "Ni": {"Vzz_1e21_V_per_m2": -2.6, "asymmetry": 0.56, "isotope": "61Ni", "quadrupole_coupling_size_MHz": 10.2, "highest_NQR_line_MHz": 5.35}, "Cu": {"Vzz_1e21_V_per_m2": -3.21, "asymmetry": 0.23, "Vzz_axis": "along a", "isotope": "63Cu", "quadrupole_coupling_size_MHz": 17.1, "highest_NQR_line_MHz": 8.62}, "Al1": {"Vzz_1e21_V_per_m2": -1.02, "asymmetry": 0.36, "isotope": "27Al", "quadrupole_coupling_size_MHz": 3.61, "highest_NQR_line_MHz": 1.06}, "Al2": {"Vzz_1e21_V_per_m2": 0.62, "asymmetry": 0.42, "isotope": "27Al", "quadrupole_coupling_size_MHz": 2.2, "highest_NQR_line_MHz": 0.639}}}, "structure": {"cell": {"a": 4.025, "b": 11.439, "c": 6.544}, "sites": [["Y", "2a", 0, 0, 0], ["Hf", "4d", 0, 0.2045, 0.3844], ["Ni", "2a", 0, 0, 0.5709], ["Cu", "4e", 0.5, 0.1724, 0.09], ["Al", "2b", 0.5, 0, 0.3497], ["Al", "4e", 0.5, 0.1223, 0.7032]], "relaxed_in": "r²SCAN", "starting_structure": "a calculated one from the Open Quantum Materials Database"}, "ground_state": {"method": "r²SCAN", "program": "our DFT code", "energy_above_hull_meV_per_atom": 40, "magnetic_order": "none"}, "notes_on_the_results": {"notes": ["By Löwdin's projections, Cu's d orbitals hold 9.63 electrons, and dxy + dx²−y² − (dxz + dyz)/2 − dz² is +0.01, with z along the axis of Vzz. These counts move charge from anions to cations, so they compare only between sites with like neighbours, and to about 0.03 electron. A positive imbalance makes Vzz more positive, but uneven p orbitals, which aren't counted, often outweigh it.", "At Y, Hf, Ni, Al1 and Al2, a coarser mesh of k-points may change the gradient by up to a quarter, or by 0.04 × 10²¹ V/m² where it is small.", "Where the asymmetry is near 1, Vzz's sign and axis say little."]}, "run_times": {"this_property": ["Our DFT code, r²SCAN single point with electric field gradients, 2 runs (9 atoms): 27 s (1,200 k-points) and 47 s (2,560 k-points) on 16 vCPUs (AMD EPYC).", "Our DFT code, r²SCAN single point (9 atoms, 648 k-points): 71 s on 4 vCPUs (AMD EPYC).", "Together these used 24 vCPU-minutes."]}}